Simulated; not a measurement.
{"formula": "Bi2ZnF8", "space_group": "C2/m", "property": "lattice thermal conductivity", "of": {"temperature_K": 300}, "method": {"name": "harmonic phonons by finite displacements in r²SCAN", "program": "Our DFT code for the forces and phonopy 4.13 for the interpolation, with our own scripts for the force constants and sums", "known_error": "In our tests of r²SCAN, 11 of 136 crystals with a measured structure had an imaginary mode, and in 7 crystals whose lowest mode was at 20i to 73i cm⁻¹, VASP's lay within 9 cm⁻¹ of it."}, "notes": ["Wavevectors q are in the reciprocal axes of the conventional cell.", "The vibrations are calculated without spin–orbit coupling, which can shift them with such heavy atoms.", "The remaining notes are on the crystal's structure and ground state.", "Without spin–orbit coupling, the gap in r²SCAN of a compound of Pb, Bi or Po can be far wider than the real one, as it is in PbTe and Bi₂Te₃.", "With spin–orbit coupling a gap in r²SCAN is usually too narrow, so it needn't be nearer the real one than the gap without."], "caution": "Some of these results are doubtful; see the notes after them.", "structure": {"cell": {"a": 9.821, "b": 7.3, "c": 4.714, "beta": 109.96}, "sites": [["Bi", "4i", 0.3223, 0, 0.6485], ["Zn", "2a", 0, 0, 0], ["F", "4i", 0.1286, 0, 0.7573], ["F", "4i", 0.4107, 0, 0.1607], ["F", "8j", 0.1421, 0.1887, 0.2618]], "relaxed_in": "r²SCAN", "starting_structure": "a calculated one from the Alexandria database"}, "values": {"conductivity_W_per_m_K": null}, "ground_state": {"method": "r²SCAN", "program": "our DFT code", "energy_above_hull_meV_per_atom": 25, "magnetic_order": "none"}, "notes_on_the_results": {"notes": ["No conductivity was calculated, since the Boltzmann equation needs every phonon to be real.", "There are imaginary modes at 2 of the 9 wavevectors that were calculated. The lowest calculated mode is 47i cm⁻¹ at q = (0, 0, 1/2). It has 99% of its kinetic energy on F. F moves furthest. So the crystal would distort at 0 K, unless zero-point motion prevents it. Heat can make such a structure stable, which harmonic phonons can't show."]}, "run_times": {"this_property": ["Our DFT code, r²SCAN single point, 92 runs: from 11 s (11 atoms, 64 k-points) to 28 s (22 atoms, 32 k-points) on 4 vCPUs (AMD EPYC), summing to 34 min.", "Our DFT code, r²SCAN single point, 38 runs (44 atoms, 16 k-points): 13 to 37 s each on 16 vCPUs, summing to 12 min.", "Our DFT code, r²SCAN DFPT permittivity and Born charges with their ground state (11 atoms, 60 k-points, further k-points of its own for the field's response): 10 s on 16 vCPUs (AMD EPYC).", "phonopy, phonon spectrum and thermal properties from given force constants (11 atoms): 3 s on 4 vCPUs (AMD EPYC).", "phonopy, phonon density of states from given force constants (11 atoms): 2 s on 4 vCPUs (AMD EPYC).", "Together these used 5.5 vCPU-hours."]}}